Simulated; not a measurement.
{"formula": "YRuIrP2", "space_group": "I-4m2", "property": "optical response and colour of a metal", "method": {"name": "r²SCAN", "program": "dft", "known_error": "In our tests on 21 metals, its reflectance near 633 nm missed the measured one by 4 percentage points in the median, but by 19 to 28 in copper, TiN and AuAl₂, and in an earlier test by 38 in VN."}, "notes": ["The spectrum is that of independent particles, without local fields or spin–orbit coupling. The free electrons' damping isn't calculated, but taken as 0.1 eV. The transitions between bands are smeared by 0.1 eV, and their lifetimes, which would smooth peaks and dips, are left out.", "A reflectance is a flat surface's at normal incidence, and the colour is that of its mirror reflection in daylight. They and ε are means over polarisations. The film is free-standing and has that mean ε, and the sunlight is AM1.5G. The sphere is far smaller than the wavelength, and a value for a range is a mean over photon energy.", "The lowest plasmon is taken as the first energy at which ε₁ rises through zero with an ε₂ under 2, or under 5 if that zero is sharp. The strongest peak of energy loss can lie far higher. Over 8 eV ε₁ often grazes zero, so the plasmon can be many eV wide, and another zero could have counted. Its energy hasn't been tested against measurement."], "values": {"unscreened_plasma_energy_of_free_electrons_eV": 4.51, "least_unscreened_plasma_energy_over_polarisations_eV": 3.88, "polarisation_of_plasmon_and_onset": "along c", "lowest_plasmon_eV": 20.03, "interband_onset_eV": null, "reflectance_percent": {"450 nm": 43, "550 nm": 48, "633 nm": 55, "650 nm": 55}, "permittivity_at_633_nm": {"ε1": 0.13, "ε2": 19}, "interband_ε2": {"0.5 eV": 17, "0.75 eV": 20, "1 eV": 23, "1.25 eV": 24, "1.5 eV": 27, "2 eV": 17, "3 eV": 13, "5 eV": 11}, "colour_CIELAB": {"L*": 75, "a*": 3, "b*": 7, "C*": 7}, "sunlight_absorbed_by_an_opaque_piece_percent": 47, "daylight_through_a_10_nm_film_percent": 30, "width_of_hyperbolic_range_eV": 0.0, "absorption_of_a_small_sphere_in_water_um2_per_um3": {"400 to 700 nm": 16, "700 to 1350 nm": 4.8}, "mean_interband_ε2_from_800_to_2500_nm": 23}, "structure": {"cell": {"a": 4.001, "c": 9.678}, "sites": [["Y", "2a", 0, 0, 0], ["Ru", "2c", 0, 0.5, 0.25], ["Ir", "2d", 0, 0.5, 0.75], ["P", "4e", 0, 0, 0.3817]], "relaxed_in": "r²SCAN", "starting_structure": "a calculated one from the Alexandria database"}, "ground_state": {"method": "r²SCAN", "program": "dft", "energy_above_hull_meV_per_atom": 75, "magnetic_order": "none"}, "notes_on_the_results": {"notes": ["The free electrons' plasma energy is 4.51 eV (3.9 across c and 5.6 along c). The plasmon is given for light polarised along c, where the crystal conducts best. That polarisation's ε₁ first rises through zero at 2.63 eV, but with an ε₂ of 7.9 that is too damped to count as a plasmon. The lowest zero that is sharp, or has little loss, is the plasmon at 20.03 eV.", "Up to 8 eV, the mean ε₂ of the transitions between bands has local peaks of 27 at 1.4 eV and 13 at 4.7 eV. For light polarised along c, the ε₂ of the transitions between bands is already over 1 at 0.3 eV, the lowest energy that is looked at, so no onset is given. A clear window, in which it stays under 1 just above the plasmon, is looked for only where the plasmon lies under 5 eV.", "At 633 nm, by axis, ε is 4.0 + 20i across c and −7.7 + 15i along c. Depending on the polarisation, it reflects 51% across c and 61% along c, a contrast of 10 points.", "The absorption of a small sphere of it in water has no strong, clear peak between 0.5 and 5 eV, but rises to 39 μm² per μm³ by 5 eV. The sphere's plasmon needs ε₁ near −3.5 and a small ε₂.", "From 0.69 eV to 2.62 eV, ε₁ is negative for one polarisation and positive for another, and that is the widest of several such stretches. But to count as hyperbolic it has to be larger in size than ε₂ in both, and no such range is 0.05 eV wide. Within that stretch it comes nearest at 2.35 eV, where ε is 5.9 + 14i across c and −4.3 + 10i along c."]}, "run_times": {"this_property": ["r²SCAN single point with independent-particle optics (5 atoms, 864 k-points, 68 bands, k·p interpolation between the k-points): 38 s on 4 vCPUs (AMD EPYC)."]}}